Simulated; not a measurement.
{"formula": "Y2SeS", "space_group": "R-3m", "property": "optical response and colour of a metal", "method": {"name": "r²SCAN", "program": "dft", "known_error": "In our tests on 21 metals, its reflectance near 633 nm missed the measured one by 4 percentage points in the median, but by 19 to 28 in copper, TiN and AuAl₂, and in an earlier test by 38 in VN."}, "notes": ["The spectrum is that of independent particles, without local fields or spin–orbit coupling. The free electrons' damping isn't calculated, but taken as 0.1 eV. The transitions between bands are smeared by 0.1 eV, and their lifetimes, which would smooth peaks and dips, are left out.", "A reflectance is a flat surface's at normal incidence, and the colour is that of its mirror reflection in daylight. They and ε are means over polarisations. The film is free-standing and has that mean ε, and the sunlight is AM1.5G. The sphere is far smaller than the wavelength, and a value for a range is a mean over photon energy.", "The lowest plasmon is taken as the first energy at which ε₁ rises through zero with an ε₂ under 2, or under 5 if that zero is sharp. The strongest peak of energy loss can lie far higher."], "caution": "The crystal's structure or ground state is in some doubt; see the notes after the results.", "values": {"unscreened_plasma_energy_of_free_electrons_eV": 3.97, "least_unscreened_plasma_energy_over_polarisations_eV": 2.6, "polarisation_of_plasmon_and_onset": "across c", "lowest_plasmon_eV": 2.9, "interband_onset_eV": null, "width_of_clear_window_above_plasmon_eV": 0.0, "reflectance_percent": {"450 nm": 34, "550 nm": 62, "633 nm": 71, "650 nm": 72}, "permittivity_at_633_nm": {"ε1": -8.0, "ε2": 6.7}, "interband_ε2": {"0.5 eV": 90, "0.75 eV": 22, "1 eV": 8.9, "1.25 eV": 14, "1.5 eV": 24, "2 eV": 6.1, "3 eV": 2.1, "5 eV": 5.6}, "plasmonic_quality_−ε1/ε2_at_633_nm": 1.2, "colour_CIELAB": {"L*": 83, "a*": -2, "b*": 28, "C*": 28}, "sunlight_absorbed_by_an_opaque_piece_percent": 37, "daylight_through_a_10_nm_film_percent": 59, "width_of_hyperbolic_range_eV": 0.54, "absorption_of_a_small_sphere_in_water_um2_per_um3": {"400 to 700 nm": 49, "700 to 1350 nm": 4.7}, "mean_interband_ε2_from_800_to_2500_nm": 25}, "structure": {"cell": {"a": 3.979, "c": 19.748}, "sites": [["Y", "6c", 0, 0, 0.2408], ["Se", "3a", 0, 0, 0], ["S", "3b", 0, 0, 0.5]], "relaxed_in": "r²SCAN", "starting_structure": "a calculated one from the Alexandria database"}, "ground_state": {"method": "r²SCAN", "program": "dft", "energy_above_hull_meV_per_atom": 0, "magnetic_order": "none"}, "notes_on_the_results": {"notes": ["The free electrons' plasma energy is 3.97 eV (4.5 across c and 2.6 along c). The plasmon is given for light polarised across c, where the crystal conducts best. With the transitions between bands, the lowest plasmon lies at 2.90 eV, where that polarisation's ε₁ rises through zero and ε₂, with the free electrons' part, is 1.7. By axis, the lowest plasmons are: 2.90 eV across c and none under 8 eV (a zero at 0.69 eV is too damped) along c.", "Up to 8 eV, the mean ε₂ of the transitions between bands has local peaks of 96 at 0.4 eV and 25 at 1.4 eV. For light polarised across c, the ε₂ of the transitions between bands is already over 1 at 0.3 eV, the lowest energy that is looked at, so no onset is given. It is over 1 at the plasmon, so no clear window, in which it would stay under 1, opens there.", "At 633 nm, depending on the polarisation, it reflects 73% across c and 67% along c, a contrast of 6 points.", "Between 0.5 and 5 eV, a small sphere of it in water absorbs with its most prominent peak at 2.37 eV, where its cross-section for each volume is 77 μm² per μm³ and ε is −2.9 + 2.5i for the polarisation that absorbs most. The sphere's plasmon needs ε₁ near −3.5 and a small ε₂.", "From 0.77 eV to 1.31 eV the crystal is hyperbolic: ε₁ is negative for one polarisation and positive for another, and in both larger in size than ε₂. The loss matters least at 1.00 eV, where ε is −35 + 14i across c and 21 + 3.9i along c. Its lower end is set by the positive ε₁, and just beyond it ε is 5.1 + 5.3i along c. Its upper end is set by the positive ε₁, and just beyond it ε is 38 + 38i along c.", "The remaining notes are on the crystal's structure and ground state.", "Learned potentials relaxed some other structures of this formula and put them higher, and DFT didn't calculate them, so one may still be lower."]}, "run_times": {"this_property": ["r²SCAN single point with independent-particle optics (4 atoms, 864 k-points, 60 bands, k·p interpolation between the k-points): 32 s on 4 vCPUs (AMD EPYC)."]}}